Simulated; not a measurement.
{"formula": "Cs3PrNd2Te6", "space_group": "C2/m", "property": "Bader charges", "method": {"name": "r²SCAN+rVV10, with Bader's analysis of the density", "program": "our DFT code", "known_error": "In our tests on ten compounds of lanthanides with 4f in the core, our DFT code's charge on the lanthanide was 0.03 to 0.08 e higher than VASP's, and no other element's differed by more."}, "notes": ["A Bader charge is not an oxidation state: in a salt it's usually smaller, and in an alloy it also counts how the atoms share the space.", "Our own script averages the atoms' charges, and gives any maximum of the density on a bond between two like atoms of a non-metal or metalloid to those atoms.", "The values leave out spin–orbit coupling.", "The remaining notes are on the crystal's structure and ground state.", "Pr and Nd are calculated as trivalent, with their 4f electrons held in the core, so those moments and levels are left out. Their PAW files are pslibrary's, regenerated with an added f projector that was set by agreement with VASP.", "The gap in r²SCAN+rVV10 is typically 20 to 30% too narrow, by our tests.", "With spin–orbit coupling a gap in r²SCAN+rVV10 is usually too narrow, so it needn't be nearer the real one than the gap without.", "The ground state's values with spin–orbit coupling are our DFT code's without it, plus the changes that VASP finds in r²SCAN, since our DFT code can't add it with our PAW files that hold 4f electrons in the core."], "caution": "The crystal's structure or ground state is in some doubt; see the notes after the results.", "structure": {"cell": {"a": 8.027, "b": 13.903, "c": 9.277, "beta": 106.76}, "sites": [["Cs", "2a", 0, 0, 0], ["Cs", "4g", 0, 0.334, 0], ["Pr", "2d", 0, 0.5, 0.5], ["Nd", "4h", 0, 0.1667, 0.5], ["Te", "4i", 0.2307, 0, 0.6975], ["Te", "8j", 0.2335, 0.3324, 0.6978]], "relaxed_in": "r²SCAN+rVV10", "starting_structure": "a calculated one from the Alexandria database"}, "values": {"mean_charges_e": {"Cs": 0.76, "Pr": 1.79, "Nd": 1.79, "Te": -1.27}, "mean_basin_volumes_Å3": {"Cs": 40.5, "Pr": 22.5, "Nd": 21.8, "Te": 51.2}}, "ground_state": {"method": "r²SCAN+rVV10", "program": "our DFT code", "energy_above_hull_meV_per_atom": 0, "magnetic_order_without_4f_moments": "none"}, "notes_on_the_results": {"notes": ["The remaining notes are on the crystal's structure and ground state.", "The ground state's band edges weren't searched for again with spin–orbit coupling, so its gap with that may be too wide."]}, "run_times": {"this_property": ["Our DFT code, r²SCAN+rVV10 single point with Bader charges (12 atoms, 100 k-points): 11 s on 16 vCPUs (AMD EPYC)."]}}